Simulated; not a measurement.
{"formula": "Sc2Mg2Ag2AuTl", "space_group": "P-4m2", "property": "plasma frequency and Fermi velocity", "method": {"name": "r²SCAN", "program": "The DFT code and BoltzTraP2 26.3.1", "known_error": "In our tests on 28 metals, its plasma frequencies missed the measured ones by 13% in the median and were mostly too high, most of all in the magnets Fe and FeSn, at 1.7 and 2.6 times the measured."}, "notes": ["BoltzTraP2 interpolated the bands from 144 irreducible k-points. The sums over the Fermi surface are at 300 K, without spin–orbit coupling. The plasma frequency is Drude's, unscreened. All electrons are taken to have one mean free path λ, which isn't calculated. Correlations that make electrons heavier are left out."], "values": {"plasma_frequency_eV": 4.52, "rms_fermi_velocity_1e5_m_per_s": 5.58, "resistivity_times_mean_free_path_1e-16_ohm_m2": 14.6, "lowest_plasma_frequency_eV": 4.15, "highest_plasma_frequency_eV": 4.69, "resistivity_times_mean_free_path_along_best_axis_1e-16_ohm_m2": 13.6, "resistivity_times_mean_free_path_along_worst_axis_1e-16_ohm_m2": 17.1}, "structure": {"cell": {"a": 4.779, "c": 6.844}, "sites": [["Sc", "2g", 0, 0.5, 0.2367], ["Mg", "2g", 0, 0.5, 0.7629], ["Ag", "1a", 0, 0, 0], ["Ag", "1c", 0.5, 0.5, 0.5], ["Au", "1b", 0.5, 0.5, 0], ["Tl", "1d", 0, 0, 0.5]], "relaxed_in": "r²SCAN", "starting_structure": "a calculated one from the Open Quantum Materials Database"}, "ground_state": {"method": "r²SCAN", "program": "dft", "energy_above_hull_meV_per_atom": 2, "magnetic_order": "none"}, "notes_on_the_results": {"notes": ["The plasma frequency is 4.69 eV in the ab plane and 4.15 along c, with a root mean square of 4.52. On their own k-mesh, these sums have 0.49 states per eV and atom at the Fermi level.", "The resistivity times λ is 13.6 × 10⁻¹⁶ Ω m² in the ab plane and 17.1 along c, with a harmonic mean of 14.6."]}, "run_times": {"this_property": ["r²SCAN single point with band energies, 2 runs (8 atoms, 256 k-points): 25 s (bands at 60 k-points) and 32 s (bands at 144 k-points) on 4 vCPUs (Intel Xeon).", "r²SCAN single point with band energies (8 atoms, 256 k-points, bands at 320 k-points): 33 s on 16 vCPUs (Intel Xeon).", "BoltzTraP2, band interpolation and Boltzmann transport, 2 runs (8 atoms, 6 bands): 7 s (60 irreducible k-points) and 7 s (144 irreducible k-points) on 4 vCPUs (Intel Xeon).", "Together these used 14 vCPU-minutes."]}}